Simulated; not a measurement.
{"formula": "C8H8ClIO", "space_group": "P2_1/c", "property": "relaxed structure and formation energy", "method": {"name": "r²SCAN+rVV10", "program": "dft", "known_error": "On molecular and organic crystals with hydrogen in our tests, none with a Hubbard U, it put 14 formation energies 0.1 eV per atom below their measured enthalpies, and made volumes 5% too small, on average. Its competing phases and elements may have used any of our builds. Put on one zero, their energies agreed within 0.13 meV per atom in nine of ten, but about one magnetic run in fifty ended in another state."}, "notes": ["The values with spin–orbit coupling rest on a further run, with no atom moved. All the others leave it out.", "The hull is built from a list of measured and predicted phases of these elements, in the same method. Most of those were relaxed by a learned potential and then loosely by DFT, which in a few left the potential's cell as it was.", "The formation energy leaves out zero-point energy, which matters with so much hydrogen.", "The cohesive energy is relative to free atoms, and not to free molecules.", "An organic compound can lie far above the hull and still keep, since its bonds change only over high barriers.", "The groups are judged by their atoms' distances, and leave out bonds to metals.", "A label such as C1 counts that element's sites, in the structure's order.", "The formation energy is relative to graphite, H₂ molecules, O₂ molecules, solid I₂ and Cl₂ molecules.", "Our list of phases has no other structure of this formula, so none was compared.", "In a crystal of molecules, the gap in r²SCAN+rVV10 was typically 35 to 45% narrower than by G₀W₀ in our tests."], "structure": {"cell": {"a": 12.848, "b": 4.416, "c": 18.205, "beta": 123.79}, "sites": [["C", "4e", 0.016, 0.1688, 0.1108], ["C", "4e", 0.1033, 0.1332, 0.6904], ["C", "4e", 0.2222, 0.1851, 0.25], ["C", "4e", 0.2583, 0.0952, 0.3342], ["C", "4e", 0.2951, 0.0976, 0.2186], ["C", "4e", 0.3639, 0.5838, 0.8862], ["C", "4e", 0.4007, 0.5809, 0.7695], ["C", "4e", 0.4336, 0.6708, 0.8529], ["H", "4e", 0.0171, 0.0259, 0.871], ["H", "4e", 0.0084, 0.2126, 0.7443], ["H", "4e", 0.06, 0.0933, 0.0774], ["H", "4e", 0.1269, 0.5722, 0.169], ["H", "4e", 0.2045, 0.1653, 0.3605], ["H", "4e", 0.27, 0.1676, 0.1535], ["H", "4e", 0.3912, 0.6548, 0.9515], ["H", "4e", 0.4565, 0.6492, 0.7445], ["O", "4e", 0.0455, 0.037, 0.7338], ["I", "4e", 0.1532, 0.6015, 0.9899], ["Cl", "4e", 0.4335, 0.1065, 0.0829]], "relaxed_in": "r²SCAN+rVV10", "before_relaxation": {"source": "a measured one from the Crystallography Open Database", "space_group": "P2_1/c", "cell": {"a": 13.05, "b": 4.5, "c": 18.405, "beta": 124.68}, "sites": [["C", "4e", 0.0166, 0.1643, 0.1095], ["C", "4e", 0.1039, 0.1492, 0.6914], ["C", "4e", 0.2226, 0.1745, 0.2509], ["C", "4e", 0.2592, 0.0743, 0.3341], ["C", "4e", 0.2962, 0.0995, 0.2206], ["C", "4e", 0.3647, 0.5985, 0.8853], ["C", "4e", 0.4022, 0.572, 0.7712], ["C", "4e", 0.4348, 0.6712, 0.8531], ["H", "4e", 0.0058, 0.0141, 0.8729], ["H", "4e", 0.016, 0.212, 0.742], ["H", "4e", 0.0605, 0.1035, 0.0836], ["H", "4e", 0.125, 0.5313, 0.1728], ["H", "4e", 0.2119, 0.1245, 0.3555], ["H", "4e", 0.2734, 0.1662, 0.1655], ["H", "4e", 0.3881, 0.665, 0.9406], ["H", "4e", 0.4508, 0.62, 0.7506], ["O", "4e", 0.0454, 0.0624, 0.7343], ["I", "4e", 0.1515, 0.606, 0.9892], ["Cl", "4e", 0.4311, 0.1119, 0.0829]]}}, "values": {"formation_energy_eV_per_atom": -0.154, "energy_above_hull_meV_per_atom": 186, "cohesive_energy_eV_per_atom": 4.68, "band_gap_eV": 3.57, "gap_is_direct": false, "least_direct_gap_eV": 3.77, "density_g_per_cm3": 2.19, "volume_Å3_per_atom": 11.3, "magnetic_order": "none", "formation_energy_with_spin_orbit_eV_per_atom": -0.153, "band_gap_with_spin_orbit_eV": 3.57, "least_direct_gap_with_spin_orbit_eV": 3.77, "covalent_groups_of_non_metals_per_formula_unit": {"C8H8ClIO": 1}, "dimensions_of_bonding": 0, "is_polar": false, "nearest_neighbours_Å": {"H–O": 0.98, "C–H": 1.08, "C–C": 1.39, "C–Cl": 1.74, "C–I": 2.16}, "neighbours": {"C1": "2 H at 1.09 Å (110° apart), 1 C at 1.52 Å and 1 I at 2.16 Å (C–C–I 114°)", "C2": "1 H at 1.09 Å, 1 O at 1.42 Å and 2 C at 1.52 Å", "C3": "3 C (1 at 1.39, 1 at 1.40 and 1 at 1.52 Å)", "C4, C5, C6 and C7": "1 H at 1.08 to 1.09 Å and 2 C at 1.39 to 1.40 Å (C–C–C 119 to 121°)", "C8": "2 C at 1.39 Å (121° apart) and 1 Cl at 1.74 Å", "H1, H3, H4, H5, H6, H7 and H8": "1 C at 1.08 to 1.09 Å", "H2": "1 O at 0.98 Å, facing 1 O at 1.73 Å (O–H···O 175°)", "O": "1 H at 0.98 Å and 1 C at 1.42 Å", "I": "1 C at 2.16 Å", "Cl": "1 C at 1.74 Å"}, "lowest_mixture_of_other_formulas": [{"formula": "C", "share_of_atoms": 0.355}, {"formula": "CH4", "space_group": "I-43m", "share_of_atoms": 0.329, "formation_energy_eV_per_atom": -0.258, "structure_is_from": "the Materials Project"}, {"formula": "(H3O)Cl", "space_group": "R3m", "share_of_atoms": 0.263, "formation_energy_eV_per_atom": -0.969, "structure_is_from": "the Materials Project"}, {"formula": "I2", "share_of_atoms": 0.053}], "energy_above_that_mixture_meV_per_atom": 186}, "measured": ["Measured at 100 K: a = 13.050 Å, b = 4.500 Å, c = 18.405 Å and β = 124.68° (Yi et al., ACS Sustainable Chemistry & Engineering, 2019; COD 4515221). The relaxed volume is 3.4% smaller. In the measured cell, the relaxed fractional coordinates put every atom but H within 0.12 Å of its measured place, and every H within 0.25 Å. A measured place of H is often rough, above all where it was found with X-rays, which hardly see H and put it too near the atom that it is bonded to."], "notes_on_the_results": {"notes": ["DFT reaches this structure both by itself and after a learned potential has taken the relaxation's first steps. No distortion of lower symmetry was looked for, except any that an order of spins or orbitals brings, so the crystal may be unstable against one.", "The strongest bonds, judged by their lengths, form separate C₈H₈OICl groups, and the shortest contact between those is H–O at 1.73 Å. Between atoms other than H it is O–O at 2.71 Å.", "No moments survive from a start with parallel spins.", "The band gap is indirect, from the zone-boundary point k = (0.5, 0.5, 0) to Γ. The least direct gap lies at the zone-boundary point k = (0, 0.5, 0). Here k is in the reciprocal axes of the conventional cell."]}, "run_times": {"relaxation_and_ground_state": ["The learned potential PET-MAD, first guess at the structure, which DFT may not use (76 atoms): 43 s on 4 vCPUs (AMD EPYC).", "r²SCAN+rVV10 single point, 3 runs (76 atoms): from 14 s (15 k-points) to 35 s (15 k-points, spin-polarised) on 16 vCPUs (Intel Xeon), summing to 79 s.", "r²SCAN+rVV10 relaxation, 3 runs (76 atoms): from 14 s (56 k-points, 2 steps) to 37 s (15 k-points, 11 steps) on 16 vCPUs, summing to 77 s.", "r²SCAN+rVV10 single point with band energies, 3 runs (76 atoms, 12 k-points): from 20 s (bands at 10 k-points) to 28 s (bands at 42 k-points) on 16 vCPUs (Intel Xeon), summing to 71 s.", "r²SCAN+rVV10+SOC single point with band energies (76 atoms, 15 k-points, bands at 11 k-points): 39 s on 16 vCPUs (Intel Xeon).", "Together these used 74 vCPU-minutes."]}}